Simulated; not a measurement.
{"formula": "ScRh3C", "space_group": "Pm-3m", "property": "Bader charges", "method": {"name": "r²SCAN, with Bader's analysis of the density", "program": "our DFT code", "known_error": "In our tests on over 100 crystals, our DFT code's and VASP's mean charges of an element differed by 0.01 e in the median, and by about 0.3 e at most, in perchlorates, where our DFT code's match a calculation with all the electrons."}, "notes": ["A Bader charge is not an oxidation state: in a salt it's usually smaller, and in an alloy it also counts how the atoms share the space.", "Our own script averages the atoms' charges, and gives any maximum of the density on a bond between two like atoms of a non-metal or metalloid to those atoms.", "Electrons between the atoms, as in an electride, count as an atom's unless the density has a maximum there."], "values": {"mean_charges_e": {"Sc": 1.68, "Rh": -0.3, "C": -0.77}, "mean_basin_volumes_Å3": {"Sc": 10.1, "Rh": 16.7, "C": 7.2}}, "structure": {"cell": {"a": 4.069}, "sites": [["Sc", "1a", 0, 0, 0], ["Rh", "3c", 0, 0.5, 0.5], ["C", "1b", 0.5, 0.5, 0.5]], "relaxed_in": "r²SCAN", "starting_structure": "a calculated one from the Materials Project"}, "ground_state": {"method": "r²SCAN", "program": "our DFT code", "energy_above_hull_meV_per_atom": 75, "magnetic_order": "none"}, "run_times": {"this_property": ["Our DFT code, r²SCAN single point with Bader charges (5 atoms, 1,372 k-points): 5 s on 4 vCPUs (AMD EPYC)."]}}